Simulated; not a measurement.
{"formula": "Cu2HgSnSe3S", "space_group": "Cm", "property": "effective masses", "method": {"name": "HSE06 with spin–orbit coupling and without phonons, as the bare bands' conductivity masses, averaged over each edge's carriers at 300 K", "program": "dft"}, "notes": ["The remaining notes are on the crystal's structure and ground state.", "r²SCAN puts Cu's and Ag's filled d levels too high, so such a compound's gap is typically 0.6 to 1.1 eV too narrow, and can close."], "caution": "Some of these results are doubtful; see the notes after them.", "values": {"electron_mass_mₑ": 0.076, "electron_mass_in_the_lightest_direction_mₑ": 0.069, "electron_mass_in_the_heaviest_direction_mₑ": 0.081, "electron_density_of_states_mass_mₑ": 0.067, "effective_density_of_conduction_states_at_300_K_per_cm3": 4.4e+17, "hole_mass_mₑ": 0.77, "hole_mass_in_the_lightest_direction_mₑ": 0.51, "hole_mass_in_the_heaviest_direction_mₑ": 1.1, "hole_density_of_states_mass_mₑ": 0.81, "effective_density_of_valence_states_at_300_K_per_cm3": 1.8e+19}, "structure": {"cell": {"a": 8.185, "b": 8.199, "c": 6.979, "beta": 125.59}, "sites": [["Cu", "4b", 0, 0.2354, 0], ["Hg", "2a", 0.4898, 0, 0.4815], ["Sn", "2a", 0.9987, 0, 0.4839], ["Se", "2a", 0.611, 0, 0.1987], ["Se", "4b", 0.1371, 0.2431, 0.7715], ["S", "2a", 0.0982, 0, 0.2107]], "relaxed_in": "r²SCAN", "starting_structure": "a calculated one from the Open Quantum Materials Database"}, "ground_state": {"method": "r²SCAN", "program": "dft", "energy_above_hull_meV_per_atom": 11, "magnetic_order": "none"}, "notes_on_the_results": {"notes": ["Electrons at 300 K, from the DFT code's levels in HSE06, with spin–orbit coupling. The sums are on a k-mesh of 139,392 points, which is filled where there are carriers. HSE06's levels were found at 155 distinct points, and give a gap of 0.36 eV. The electrons lie in one valley at Γ.", "Over all their valleys, the conductivity mass is 0.069 mₑ normal to the ab plane, 0.080 along b and 0.081 along a, with a harmonic mean of 0.076. The density-of-states mass is 0.067 mₑ, and so the complexity factor is 0.8, which is that mass over the conductivity mass's harmonic mean in all three directions, both unrounded, to the power 3/2. Among the calculated states within 0.1 eV of the edge, the next band lies at least 2.44 eV higher at the same wavevector.", "By our limits, HSE06 was made self-consistent on a thinned k-mesh here. In our tests such a mesh left light masses up to 7% off where the direct gap was under 0.8 eV.", "The least direct gap is only 0.37 eV. Light masses often go nearly as that gap, and then share HSE06's error in it. Their mean at 300 K can be well above the mass at the edge itself.", "Holes at 300 K, from the DFT code's levels in HSE06, with spin–orbit coupling. The sums are on a k-mesh of 10,560 points, which is filled where there are carriers. HSE06's levels were found at 444 distinct points, and give a gap of 0.36 eV. The holes lie in one valley at Γ.", "Over all their valleys, the conductivity mass is 0.51 mₑ at 12° from the normal to the bc plane, 0.94 at 12° from c and 1.14 along b, with a harmonic mean of 0.77. The density-of-states mass is 0.81 mₑ, and so the complexity factor is 1.1, which is that mass over the conductivity mass's harmonic mean in all three directions, both unrounded, to the power 3/2. Among the calculated states within 0.1 eV of the edge, the next band lies at least 0.03 eV lower at the same wavevector."], "on_the_method": {"known_error": "We have no test on so narrow a gap, and in our tests on 15 crystals without moments and with gaps over 1 eV, HSE06's electron masses were typically 10% from the measured ones, while holes' are less sure."}}, "run_times": {"this_property": ["HSE06 single point with band energies, 2 runs (8 atoms, 75 k-points): 41 s (bands at 3 k-points) and 41 s (bands at 5 k-points) on 16 vCPUs (AMD EPYC).", "HSE06 single point (8 atoms, 75 k-points): 55 s on 16 vCPUs (AMD EPYC).", "r²SCAN single point with band energies, 2 runs (8 atoms, 32 k-points, bands at 88 k-points): 31 s each on 4 vCPUs (AMD EPYC).", "HSE06+SOC single point with band energies, 67 runs (8 atoms, 45 k-points): from 2.3 min (bands at 2 k-points) to 8.7 min (bands at 10 k-points) on 16 vCPUs, summing to 6.0 h.", "Together these used 96 vCPU-hours."]}}